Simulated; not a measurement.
{"fragment": "CH3CH2O", "formula": "C2H5O", "covered_by": "acac*, 4 in the cell, or 2.3 a nm²", "abbreviations": {"acac": "acetylacetonate, C5H7O2"}, "face": "Mo(110)", "about": "Part of a network of reactions for the thermal atomic layer deposition of Mo on itself. The slab was cut from the crystal at rev-vdW-DF2's lattice (a = 3.149 Å), and is 6.7 Å thick, with its lowest 50% of atoms held. In rev-vdW-DF2's tests of this slab with Cl, CO and an adatom, a finer k-mesh than the energies' moved an energy of adsorption by up to 0.03 eV (1.5%), a wider cell (where the site was the same) by 0.02 eV (0.8%), and more held layers by 0.02 eV (0.9%), where the percentages are of those energies' mean size. ", "method": "Plane-wave PAW DFT in our DFT code. rev-vdW-DF2 made the structures and vibrations, from starts that learned potentials proposed, and r²SCAN+rVV10, optB88-vdW and RPBE are single points on those structures. optB88-vdW is close kin to rev-vdW-DF2, so their agreement shows little. RPBE has no dispersion, so it binds large fragments too weakly, to the slab and to each other. A star marks what is adsorbed. Energies are electronic, with no zero-point energy unless they say so. PET-MAD ran with D3 dispersion. The slab is Mo100, with its lowest 50 atoms held, in a cell of 1.75 nm² by 25 Å, with a dipole correction. Its k-mesh is 2×2 shifted for structures and 3×3 for energies, which are extrapolated from a Gaussian smearing of 0.2 eV. Each energy had a search for lower electronic states. rev-vdW-DF2's also tested for a magnet, and the other methods have spin only where it found one. In a bond or a structure the slab's atoms are marked (s) and the layer's (l), and z is from the slab's highest atom under the layer alone. Atoms count as bonded within 1.22 times the sum of their covalent radii plus 0.1 Å, and hollows of different stacking aren't told apart. Wavenumbers are with the slab held still, so by the reduced mass the stretch of a bond to one of its atoms is too low, by up to about half where that atom is much the lighter. The layer is held still too, so the stretch of a heavy atom's bond to one of its light atoms can be several times too low. The layer's copies are spectators, and whatever the equation names is added to them. Every structure has that same count, which stay whole on the slab but are arranged anew, and its energy is taken against the layer alone, as its own search arranged it, which needn't be the lowest way. What is added can squeeze the spectators into the rest of a small cell, which can cost more than on a wide face at this coverage. Only a metal atom that is added, bare or in a complex, may bond to spectators, and not if one of its ligands is their like. Any other bond to one counts as another species, and so as another step. Whether such a layer would form, or last at a process's temperature, isn't tested here.", "the_layer_alone_in_rev-vdW-DF2": {"copies_by_their_bonds": {"C to 1 Mo (×2); C to 2 Mo; O to 2 Mo (×2)": 3, "C to 2 Mo (×3); O to 2 Mo; O to 3 Mo": 1}}, "known_errors": ["Against 9 binding energies of H, O and small molecules on Ru, Rh and Ir, derived from measurements, the mean absolute error was 0.33 eV (29% of the mean size) in rev-vdW-DF2, 0.49 (43%) in r²SCAN+rVV10, 0.33 (29%) in optB88-vdW and 0.29 (25%) in RPBE. In rev-vdW-DF2, all of them were too strong. RPBE's error is mostly that of NH₃ and two alkanes, which it binds too weakly or not at all. In rev-vdW-DF2, 7 differences between them of over 0.2 eV (0.61 on average) were 25% off, and 100% had the right sign. So rev-vdW-DF2 missed our pass mark (0.2 eV and 25%, with differences under 50% off and 85% right in sign). Trends between faces are barely tested. No measured case had a halogen, a precursor or a large ligand, or was on Mo or a compound.", "That check is of clean faces. Among spectators only two values were checked, water's binding among O on Ru and CO's barrier to burning among O on Rh (with 0.44 of a layer, against the measured 0.5), and the mean absolute error was 0.18 eV (20% of the mean size) in rev-vdW-DF2, 0.33 (37%) in r²SCAN+rVV10, 0.18 (21%) in optB88-vdW and 0.27 (30%) in RPBE. These are too few for a pass.", "A lower arrangement may exist. A fragment that is no step's reactant has seldom had such a start.", "Of 161 random states and tops on covered faces, a search twice as long from another seed found one lower by over 0.1 eV for 29 (18%), by 1.12 eV at most, and only a higher one for 25. It found one for 1 of the 2 that had none.", "In 14 random cases with no spin in the narrower cells, VASP's r²SCAN+rVV10 gave the saddles' heights over their two ends within 0.008 eV of this program's on average (1.0% of their mean size), and 0.04 eV at worst."], "search": "The learned potential PET-MAD relaxed 73 starts, and then 48 changes to the lowest. Some were set aside, as a spectator broke up (4 starts); it broke up (2 starts). Another learned potential relaxed the lowest again. DFT relaxed 4 of the proposed structures.", "reaction": "2 CH4(g) + H2O(g) → CH3CH2O* + 2.5 H2(g)", "its_energy_eV": {"covered": {"rev-vdW-DF2": 0.03, "r²SCAN+rVV10": -0.02, "optB88-vdW": -0.14, "RPBE": 1.46, "range": "1.60 eV, 388% of their mean size (0.17 eV without RPBE)", "signs": "differ, but only by RPBE's"}, "clean": {"rev-vdW-DF2": -0.16, "r²SCAN+rVV10": -0.14, "optB88-vdW": -0.27, "RPBE": 0.97}}, "rise_from_the_clean_face_eV": {"rev-vdW-DF2": 0.18, "r²SCAN+rVV10": 0.12, "optB88-vdW": 0.13, "RPBE": 0.5, "range": "0.38 eV, 163% of their mean size (0.06 eV without RPBE)", "signs": "agree"}, "in_rev-vdW-DF2": {"bonded": "O to 3 Mo", "bonded_on_the_clean_face": "O to 3 Mo", "bonds_to_the_slab_Å": {"O8–Mo(s)": [2.11, 2.23, 2.29]}, "own_bonds_Å": {"C1–H2": 1.1, "C1–H3": 1.1, "C1–H4": 1.1, "C1–C5": 1.51, "C5–H6": 1.1, "C5–H7": 1.1, "C5–O8": 1.45}, "bader_charge_e": -0.63, "bader_charges_e": {"C1": 0.02, "H2": 0.0, "H3": 0.01, "H4": 0.01, "C5": 0.45, "H6": 0.01, "H7": 0.01, "O8": -1.14}, "work_function_eV": {"the_layer_alone": 3.74, "with_it": 3.47}, "wavenumbers_cm-1": "60 89 160 193 232 252 365 490 776 846 989 1074 1120 1244 1325 1354 1421 1430 1452 2922 2935 2961 3004 3015", "to_the_nearest_spectators_Å": ["H7–H(l) 2.08", "H6–H(l) 2.09", "H3–H(l) 2.17"], "structure_Å": "C1 0.00 0.00 3.58; H2 -0.25 0.15 4.64; H3 0.82 -0.73 3.51; H4 0.35 0.95 3.16; C5 -1.22 -0.48 2.82; H6 -1.56 -1.47 3.17; H7 -2.06 0.22 2.93; O8 -0.92 -0.58 1.40; Mo(s) -2.15 0.26 -0.10; Mo(s) -1.05 -2.33 0.01; Mo(s) 0.68 0.10 -0.08; H(l) -2.26 2.15 3.67; H(l) -0.25 -2.79 2.23; H(l) 2.78 -1.45 2.90"}, "notes": ["Some of the clean face's values are from a cell of another width."], "run_times": ["a search for a fragment's layers with the learned potential PET-MAD (212 atoms): 4,289 s on 16 vCPUs (AMD EPYC).", "anneals by molecular dynamics, and relaxations with a learned potential, and not DFT (156 atoms): 136 s on one shared H100.", "relaxations with a learned potential, and not DFT, 2 runs (156 to 164 atoms): 3 s each on one shared H100.", "rev-vdW-DF2 relaxation of a slab in our DFT code, 8 runs (156 to 164 atoms): 498 to 1,504 s each on 16 vCPUs (AMD EPYC, Intel Xeon).", "a run of our DFT code that needed more memory, 3 runs (156 to 164 atoms): 276 to 345 s each on 16 vCPUs (AMD EPYC).", "rev-vdW-DF2 single point on a slab in our DFT code, with a search for lower electronic states, 3 runs (156 to 164 atoms): 426 to 485 s each on 32 vCPUs (AMD EPYC).", "a search for a fragment's poses with the learned potential PET-MAD (108 atoms): 529 s on 16 vCPUs (AMD EPYC).", "a search for a fragment's poses among spectators with the learned potential PET-MAD (164 atoms): 1,026 s on 16 vCPUs (Intel Xeon).", "r²SCAN+rVV10 single point on a slab in our DFT code, with a search for lower electronic states, 2 runs (156 to 164 atoms): 298 to 420 s each on 16 vCPUs (AMD EPYC).", "optB88-vdW single point on a slab in our DFT code, with a search for lower electronic states, 2 runs (156 to 164 atoms): 179 to 296 s each on 16 vCPUs (AMD EPYC, Intel Xeon).", "RPBE single point on a slab in our DFT code, with a search for lower electronic states, 2 runs (156 to 164 atoms): 115 to 149 s each on 16 vCPUs (AMD EPYC).", "rev-vdW-DF2 single point on a slab in our DFT code, with a search for lower electronic states (156 atoms): 78 s on 16 vCPUs (AMD EPYC).", "rev-vdW-DF2 force constants of an adsorbate by finite differences in our DFT code, 2 runs (164 atoms): 836 to 2,912 s each on 16 vCPUs (AMD EPYC, Intel Xeon)."]}